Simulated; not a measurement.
{"formula": "ScZr2Zn", "space_group": "P4mm", "property": "relaxed structure and formation energy", "method": {"name": "r²SCAN", "program": "dft", "known_error": "On alloys and other crystals with few anions or none in our tests, it missed measured formation enthalpies by 0.05 eV per atom and volumes by 1.5% on average. Its competing phases and elements may have used any of our builds. Put on one zero, their energies agreed within 0.13 meV per atom in nine of ten, but about one magnetic run in fifty ended in another state."}, "notes": ["A learned potential took the relaxation's first steps, and DFT finished it. No distortion of lower symmetry was looked for, except any that an order of spins or orbitals brings, so the crystal may be unstable against one.", "The hull is built from a list of measured and predicted phases of these elements, in the same method. Most of those were relaxed by a learned potential and then loosely by DFT, which in a few left the potential's cell as it was.", "In our tests the cohesive energies of 22 transition metals missed by 0.4 eV per atom on average, and a compound carries its elements' errors in proportion.", "The states at the Fermi level are averaged over about 0.1 eV.", "A label such as Zr1 counts that element's sites, in the structure's order.", "The formation energy is relative to hcp Sc (ferromagnetic in r²SCAN, unlike the real metal; the moments lower that metal by about 40 meV per Sc atom), ω-Zr (lower in r²SCAN than its usual form) and hcp Zn.", "Our list of phases has no other structure of this formula, so none was compared."], "caution": "Some of these results are doubtful; see the notes after them.", "structure": {"cell": {"a": 3.247, "c": 8.047}, "sites": [["Sc", "1a", 0, 0, 0], ["Zr", "1a", 0, 0, 0.4399], ["Zr", "1b", 0.5, 0.5, 0.7112], ["Zn", "1b", 0.5, 0.5, 0.2151]], "relaxed_in": "r²SCAN", "before_relaxation": {"source": "a calculated one from the Alexandria database", "space_group": "P4mm", "cell": {"a": 3.218, "c": 8.172}, "sites": [["Sc", "1a", 0, 0, 0], ["Zr", "1a", 0, 0, 0.4511], ["Zr", "1b", 0.5, 0.5, 0.7235], ["Zn", "1b", 0.5, 0.5, 0.2209]]}}, "values": {"formation_energy_eV_per_atom": -0.16, "energy_above_hull_meV_per_atom": 44, "cohesive_energy_eV_per_atom": 4.38, "band_gap_eV": 0.0, "states_at_fermi_level_per_eV_per_atom": 0.9, "unenhanced_sommerfeld_coefficient_mJ_per_K2_per_mol_of_atoms": 2.13, "density_g_per_cm3": 5.73, "volume_Å3_per_atom": 21.21, "magnetic_order": "ferromagnetic", "kind_of_order_is_decided_in_this_method": false, "net_moment_μB_per_formula_unit": 0.51, "dimensions_of_bonding": 3, "is_polar": true, "nearest_neighbours_Å": {"Sc–Zn": 2.88, "Zr–Zn": 2.92, "Zr–Zr": 3.17}, "neighbours": {"Sc": "4 Zn at 2.88 Å, 4 Sc at 3.25 Å and 5 Zr (4 at 3.27 and 1 at 3.54 Å)", "Zr1": "4 Zn at 2.92 Å, 8 Zr (4 at 3.17 and 4 at 3.25 Å) and 1 Sc at 3.54 Å", "Zr2": "8 Zr (4 at 3.17 and 4 at 3.25 Å) and 4 Sc at 3.27 Å [cuboctahedron]", "Zn": "4 Sc at 2.88 Å, 4 Zr at 2.92 Å and 4 Zn at 3.25 Å"}, "lowest_mixture_of_other_formulas": [{"formula": "ScZr8", "space_group": "P6/mmm", "share_of_atoms": 0.5, "formation_energy_eV_per_atom": -0.02, "structure_is_by_analogy": true}, {"formula": "ScZn", "space_group": "Pm-3m", "share_of_atoms": 0.389, "formation_energy_eV_per_atom": -0.407, "structure_is_from": "the Materials Project"}, {"formula": "ZrZn", "space_group": "Pm-3m", "share_of_atoms": 0.111, "formation_energy_eV_per_atom": -0.322, "structure_is_from": "the Materials Project"}], "energy_above_that_mixture_meV_per_atom": 44}, "notes_on_the_results": {"notes": ["The magnetic order is undecided, since the lowest states are too close to rank with confidence. DFT often gives a metal weak moments that the real one lacks, so this one's may not be real."]}, "run_times": {"relaxation_and_ground_state": ["The learned potential PET-MAD, first guess at the structure, which DFT may not use (4 atoms): 11 s on 4 vCPUs (AMD EPYC).", "r²SCAN single point, 10 runs: from 7 s (4 atoms, 384 k-points, light settings) to 72 s (8 atoms, 256 k-points, spin-polarised, light settings) on 4 vCPUs (AMD EPYC), summing to 4.5 min.", "r²SCAN relaxation, 2 runs (4 atoms, 432 k-points): 12 s (4 steps) and 31 s (spin-polarised, 5 steps) on 4 vCPUs (AMD EPYC).", "r²SCAN relaxation, 2 runs (4 atoms, 2,400 k-points, 5 steps): 30 s and 31 s (spin-polarised) on 16 vCPUs.", "r²SCAN single point with band energies (4 atoms, 2,400 k-points, bands at 228 k-points, spin-polarised): 20 s on 16 vCPUs (AMD EPYC).", "Together these used 43 vCPU-minutes."]}}